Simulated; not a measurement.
{"formula": "LaMg2AuIn", "space_group": "I4mm", "property": "electric field gradients and quadrupole couplings", "method": {"name": "r²SCAN", "program": "dft", "known_error": "These runs use's own PAW data, which differ from the ground state's."}, "notes": ["The gradients are for atoms at rest. Vzz is the tensor's principal value of largest size. A coupling is the size of eQVzz/h, for the isotope's tabulated quadrupole moment Q (Stone, IAEA, INDC(NDS)-0833, 2021).", "Spin–orbit coupling is left out, which can move the gradients at and beside Au and In. In our tests it moved some heavy elements' by next to nothing, and Bi's in Bi₂Se₃ by over half."], "caution": "Some of these results are doubtful; see the notes after them.", "values": {"sites": {"La": {"Vzz_1e21_V_per_m2": 9.58, "asymmetry": 0.0, "isotope": "139La", "quadrupole_coupling_size_MHz": 47.7, "highest_NQR_line_MHz": 10.2}, "Mg": {"Vzz_1e21_V_per_m2": 0.64, "asymmetry": 0.68, "isotope": "25Mg", "quadrupole_coupling_size_MHz": 3.09, "highest_NQR_line_MHz": 0.861}, "Au": {"Vzz_1e21_V_per_m2": -5.84, "asymmetry": 0.0, "Vzz_axis": "along c (towards a neighbouring In)", "isotope": "197Au", "quadrupole_coupling_size_MHz": 77.2, "highest_NQR_line_MHz": 38.6}, "In": {"Vzz_1e21_V_per_m2": 1.57, "asymmetry": 0.0, "isotope": "115In", "quadrupole_coupling_size_MHz": 29.4, "highest_NQR_line_MHz": 4.9}}}, "structure": {"cell": {"a": 4.47, "c": 12.472}, "sites": [["La", "2a", 0, 0, 0], ["Mg", "4b", 0, 0.5, 0.2393], ["Au", "2a", 0, 0, 0.612], ["In", "2a", 0, 0, 0.3919]], "relaxed_in": "r²SCAN", "starting_structure": "a calculated one from the Open Quantum Materials Database"}, "ground_state": {"method": "r²SCAN", "program": "dft", "energy_above_hull_meV_per_atom": 49, "magnetic_order": "none"}, "notes_on_the_results": {"notes": ["At Au, a coarser mesh of k-points changes the gradient by 5%.", "By Löwdin's projections in the DFT code, Au's d orbitals hold 9.73 electrons, and dxy + dx²−y² − (dxz + dyz)/2 − dz² is +0.01, with z along the axis of Vzz. These counts move charge from anions to cations, so they compare only between sites with like neighbours, and to about 0.03 electron. A positive imbalance makes Vzz more positive, but uneven p orbitals, which aren't counted, often outweigh it.", "The gradient at Au is less sure than the known error says. Those of linear gold(I) were 11 to 38% too small, and those of square-planar gold(III) up to 1.9 mm/s off, most of all where the measured one is near zero.", "At La, Mg and In, a coarser mesh of k-points may change the gradient by up to a quarter, or by 0.04 × 10²¹ V/m² where it is small."]}, "run_times": {"this_property": ["r²SCAN single point with electric field gradients (5 atoms, 3,200 k-points): 66 s on 4 vCPUs (Intel Xeon).", "r²SCAN single point with electric field gradients on a coarser k-mesh as a check (5 atoms, 1,600 k-points): 52 s on 4 vCPUs (Intel Xeon).", "r²SCAN single point (5 atoms, 800 k-points): 17 s on 4 vCPUs (AMD EPYC).", "Together these used 9.0 vCPU-minutes."]}}